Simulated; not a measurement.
{"formula": "Fe9Ti3O16", "space_group": "Pnnm", "property": "a calculation that gave no result", "of": {"calculation": "the spins' linear response", "settings": {"transition": "Curie", "functional": "r2SCAN"}}, "method": {"name": "the spins' linear response, for the crystal as relaxed in r²SCAN+U (U = 2.5 eV on Fe and 1.4 eV on Ti)", "program": "dft"}, "notes": ["The remaining notes are on the crystal's structure and ground state.", "In our tests on oxides, the gap in r²SCAN with a U missed measured ones by 0.5 eV on average, and was about as often too wide as too narrow.", "r²SCAN+U can choose the wrong magnetic order, or give one to a crystal that really has none."], "caution": "The crystal's structure or ground state is in some doubt; see the notes after the results.", "structure": {"cell": {"a": 8.637, "b": 11.988, "c": 5.984}, "sites": [["Fe", "2a", 0, 0, 0], ["Fe", "4g", 0.3692, 0.118, 0], ["Fe", "4g", 0.3631, 0.6288, 0], ["Fe", "8h", 0.2438, 0.8754, 0.2505], ["Ti", "2c", 0, 0.5, 0], ["Ti", "4g", 0.005, 0.2465, 0], ["O", "4g", 0.225, 0.7495, 0], ["O", "4g", 0.2292, 0.2588, 0], ["O", "4g", 0.2331, 0.5023, 0], ["O", "4g", 0.2317, 0.9885, 0], ["O", "8h", -0.0042, 0.6224, 0.2192], ["O", "8h", 0.0074, 0.1378, 0.242]], "relaxed_in": "r²SCAN+U (U = 2.5 eV on Fe and 1.4 eV on Ti)", "starting_structure": "a calculated one from the Materials Project"}, "ground_state": {"method": "r²SCAN+U", "program": "dft", "energy_above_hull_meV_per_atom": 13, "magnetic_order": "ferrimagnetic"}, "notes_on_the_results": {"notes": ["The calculation in r²SCAN gave no ordering temperature. The response leaves out the U with which the crystal was relaxed. In this calculation its electrons settled in a metallic state, which is probably not their lowest, so there are no values.", "The remaining notes are on the crystal's structure and ground state.", "The lowest calculated mixture of competing phases rests on the fitted energy of Fe, with which that metal's compounds are usually off by 0.1 eV for each of its atoms, and seldom by over 0.3. Alloys and other metal-rich compounds of Fe are left out in r²SCAN+U, and one of them might lower the mixture."]}, "run_times": {"this_calculation": ["r²SCAN single point (56 atoms, 36 k-points, spin-polarised, light settings): 2.0 min on 16 vCPUs (Intel Xeon)."]}}